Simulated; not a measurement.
{"material": "amorphous SiO₂/largely crystalline HfO₂ with an oxide layer of 50% Lu and 50% Mg", "family": "dipole layers between amorphous silica and largely crystalline hafnia", "design": {"dopant": "Mg", "codopant": "Lu", "share": 50}, "added_cations_1e14_per_cm2": {"Lu": 3.63, "Mg": 3.63}, "method": "Learned potentials made this structure. NEP89 quenched the two films, and PET-MAD relaxed them, and then, with every mass set to 25 u, melted the middle of the stack at 5000 K, held it at 3200 K for 4.5 ps, cooled it to 1400 K in 9 ps and then to 100 K, and relaxed it. r²SCAN at 500 eV (PAW, Γ point, dipole correction) then relaxed it for up to 12 steps, towards 0.12 eV/Å. Atoms tagged 0 stayed where the potentials put them, and those tagged 2 moved as one body. The undoped stacks' and crystalline oxides' values were calculated beforehand in the DFT code, with the same PAW files. A threshold shift is the vacuum step of a blank, which is the same stack with a layer of HfO₂, less this stack's.", "check_against_measurements": "This method missed its check: for six elements, differences between mean shifts were 0.32 V off, where 0.25 was allowed and predicting no change gives 0.44. That supports a large change's direction, and not its size. The other quantities are unchecked. No measured shift was compared for Lu.", "limits": "There is no silicon channel, gate metal or fixed charge, and the layer was put at the interface by hand. The potentials have no explicit long-range electrostatics. PET-MAD's energies favour large dipoles more than r²SCAN's do, so it probably exaggerates differences between layers. The slab's free faces can set its gap. The melt's height is fixed by an assumed volume for each oxide, which the added thickness mostly repeats.", "note": "This is one small glass. Its step scatters from glass to glass by 0.6 to 1.2 V, depending on the layer, so only the mean of many is a prediction. A state's shares are as the DFT code divides it among the atoms, and another division would give other shares.", "zero_of_the_shifts": "The blank only adds HfO₂ to HfO₂, which should shift nothing, yet its vacuum step lies 0.26 ± 0.05 V from that of the stack with no layer, for an unknown cause. So the zero of these shifts is unsure by about that much, and those from the blank were mostly more negative than the measured ones.", "threshold_shift_of_all_cells_V": {"mean": -0.289, "standard_error": 0.077, "cells": 128, "mean_from_the_stack_with_no_layer": -0.025}, "r2SCAN": {"vacuum_step_hafnia_less_silica_eV": -2.205, "slab_gap_eV": 3.534, "highest_filled_state_shares": {"Si": 0.03, "O": 0.89, "Hf": 0.0, "Lu": 0.07, "Mg": 0.01}, "lowest_empty_state_shares": {"Si": 0.0, "O": 0.39, "Hf": 0.6, "Lu": 0.0, "Mg": 0.0}, "threshold_shift_V": 0.373, "largest_force_left_eV_per_angstrom": 0.113, "dopants": {"Lu": {"effective_coordination_number": 5.54, "oxygen_bond_angstrom": 2.225, "share_of_its_oxygens_on_Si": 0.52, "share_of_its_oxygens_on_Hf": 0.57}, "Mg": {"effective_coordination_number": 4.36, "oxygen_bond_angstrom": 2.037, "share_of_its_oxygens_on_Si": 0.71, "share_of_its_oxygens_on_Hf": 0.59}}, "Si_O_Si_bridges": 39, "oxygens_on_one_Si": 18, "O_O_bonds": 0}, "structure_from_the_learned_potentials": {"cell_angstrom": [10.5, 10.5, 29.0], "elements": "Si O O O O Si O Si O O O O O O O O Si O O O O Si Si O Si Si Si Si O O O O O O O O O Si O O O Si Si O O O Si O Si Si Si Si O O Si O O O O O O O Si Si O O Si Si O Si O O Hf O O O Hf O O Hf O Hf Hf Hf O O O Hf Hf Hf O O O O O O O O O O O Hf O Hf Hf O O O Hf Hf O Hf O Hf O O O O O Hf Hf O O O O O Hf O O O O Hf Hf O Hf O O O O O O O Hf Hf Lu O O Mg Lu O O Lu O O Mg Mg O Lu O O O Mg", "tags": "111110011001101000000000011101110111111111001001100110110110101100000001212111111121211212121212122122221121111111212222212221112212211122221222111111111111111111", "positions_angstrom": [[2.915, 7.247, 15.571], [5.338, 3.404, 14.824], [10.12, 0.696, 12.112], [2.616, 4.554, 12.332], [4.178, 0.24, 10.577], [8.188, 0.898, 7.043], [1.486, 5.811, 5.394], [2.751, 0.465, 11.313], [0.127, 5.677, 12.16], [5.612, 6.841, 7.39], [10.018, 4.666, 8.653], [6.491, 3.747, 11.191], [7.533, 2.6, 15.989], [2.063, 1.444, 8.014], [8.862, 9.515, 10.498], [3.98, 1.221, 6.065], [5.26, 0.381, 6.636], [0.76, 6.857, 7.709], [5.217, 0.581, 8.237], [10.128, 4.132, 6.147], [8.543, 2.496, 7.37], [6.962, 6.324, 8.189], [1.515, 7.2, 6.303], [6.756, 0.891, 6.231], [4.861, 9.972, 9.345], [1.633, 5.745, 11.595], [7.626, 2.787, 11.8], [9.223, 0.603, 10.754], [9.312, 0.175, 6.069], [2.412, 2.042, 11.582], [7.948, 5.958, 11.852], [5.534, 5.941, 12.349], [3.102, 7.544, 6.517], [1.327, 7.418, 15.303], [2.324, 7.075, 12.138], [2.841, 10.114, 12.686], [6.249, 9.36, 9.946], [9.838, 4.424, 12.823], [10.148, 1.334, 9.603], [1.695, 10.433, 10.195], [6.412, 5.739, 9.607], [6.515, 2.258, 14.741], [1.259, 4.335, 6.107], [4.125, 8.691, 8.652], [1.619, 5.631, 9.983], [7.865, 5.227, 7.324], [2.407, 1.551, 6.384], [6.214, 8.587, 14.14], [7.607, 9.181, 14.653], [0.943, 5.465, 8.53], [9.067, 4.085, 7.402], [7.737, 9.164, 9.353], [7.337, 2.491, 13.36], [0.387, 9.993, 7.933], [9.769, 0.343, 13.646], [2.965, 10.217, 15.885], [1.448, 0.438, 5.688], [7.832, 1.421, 10.947], [9.052, 4.754, 14.212], [7.754, 7.709, 8.622], [9.055, 3.533, 11.728], [8.077, 10.421, 8.388], [6.587, 5.4, 11.203], [2.093, 3.025, 12.85], [0.643, 8.482, 5.75], [5.111, 9.277, 6.312], [0.287, 9.986, 6.31], [4.492, 8.036, 7.195], [2.027, 2.975, 5.65], [0.948, 0.635, 8.934], [1.867, 4.512, 7.61], [0.566, 3.406, 13.218], [8.46, 9.728, 22.068], [0.79, 9.877, 19.525], [4.58, 9.721, 23.554], [0.652, 2.536, 19.479], [10.017, 0.902, 19.507], [6.211, 8.075, 17.896], [8.655, 7.873, 14.639], [2.18, 3.035, 18.271], [0.421, 9.801, 14.211], [5.034, 7.947, 19.53], [0.626, 0.966, 23.165], [2.279, 9.585, 17.883], [7.345, 0.979, 21.784], [9.088, 6.216, 19.81], [5.989, 9.778, 19.782], [5.877, 0.974, 23.178], [9.924, 4.344, 19.421], [3.218, 6.212, 22.073], [3.497, 9.431, 19.614], [1.771, 9.714, 23.592], [3.565, 6.302, 19.888], [4.58, 6.215, 23.555], [3.649, 4.494, 17.791], [1.772, 6.211, 23.592], [6.172, 4.335, 17.815], [7.025, 6.227, 23.606], [1.775, 2.712, 23.591], [8.626, 2.738, 19.934], [4.63, 4.471, 21.59], [0.628, 7.964, 23.169], [4.626, 0.969, 21.593], [0.627, 4.464, 23.168], [5.013, 4.76, 16.13], [6.508, 5.986, 15.839], [4.583, 2.723, 23.547], [8.286, 10.241, 13.619], [7.378, 2.595, 18.124], [10.068, 8.113, 19.465], [0.615, 10.288, 16.94], [4.754, 0.96, 19.414], [5.94, 2.671, 19.654], [1.451, 1.064, 15.447], [9.873, 0.978, 21.581], [3.458, 2.872, 19.96], [9.877, 7.973, 21.585], [4.63, 7.964, 21.596], [9.83, 9.728, 23.539], [5.877, 4.474, 23.18], [8.463, 6.227, 22.073], [3.339, 7.664, 17.111], [7.348, 7.976, 21.788], [7.026, 2.725, 23.6], [7.023, 9.725, 23.597], [1.056, 7.781, 18.179], [4.916, 4.492, 19.506], [6.084, 0.92, 17.849], [2.099, 0.964, 21.777], [9.831, 6.222, 23.546], [8.695, 9.667, 19.9], [8.461, 2.728, 22.069], [3.216, 9.715, 22.075], [3.053, 1.076, 18.197], [7.363, 9.775, 18.121], [8.843, 4.212, 17.722], [9.875, 4.476, 21.584], [2.104, 7.962, 21.784], [7.348, 4.481, 21.789], [2.1, 4.463, 21.778], [6.136, 6.16, 19.647], [9.833, 2.724, 23.541], [5.879, 7.971, 23.182], [3.216, 2.716, 22.07], [4.415, 9.966, 14.269], [1.144, 4.847, 18.61], [2.595, 2.199, 14.149], [3.834, 6.222, 13.133], [7.372, 6.371, 13.835], [7.851, 9.734, 16.146], [5.839, 0.835, 14.742], [7.449, 6.247, 17.883], [8.687, 0.985, 18.042], [8.88, 8.036, 17.842], [9.389, 3.271, 15.604], [1.773, 8.529, 13.353], [3.477, 5.731, 15.22], [10.16, 8.511, 16.071], [3.57, 7.988, 14.286], [10.014, 1.535, 14.722], [1.14, 2.643, 16.603], [2.379, 6.289, 18.323]]}, "structure_after_r2SCAN": {"cell_angstrom": [10.5, 10.5, 29.0], "elements": "Si O O O O Si O Si O O O O O O O O Si O O O O Si Si O Si Si Si Si O O O O O O O O O Si O O O Si Si O O O Si O Si Si Si Si O O Si O O O O O O O Si Si O O Si Si O Si O O Hf O O O Hf O O Hf O Hf Hf Hf O O O Hf Hf Hf O O O O O O O O O O O Hf O Hf Hf O O O Hf Hf O Hf O Hf O O O O O Hf Hf O O O O O Hf O O O O Hf Hf O Hf O O O O O O O Hf Hf Lu O O Mg Lu O O Lu O O Mg Mg O Lu O O O Mg", "tags": "111110011001101000000000011101110111111111001001100110110110101100000001212111111121211212121212122122221121111111212222212221112212211122221222111111111111111111", "positions_angstrom": [[2.962, 7.171, 15.469], [5.317, 3.271, 14.711], [10.13, 0.684, 12.048], [2.614, 4.518, 12.3], [4.178, 0.218, 10.588], [8.188, 0.898, 7.043], [1.486, 5.811, 5.394], [2.736, 0.44, 11.286], [0.122, 5.617, 12.108], [5.612, 6.841, 7.39], [10.018, 4.666, 8.653], [6.482, 3.688, 11.118], [7.531, 2.493, 15.872], [2.063, 1.444, 8.014], [8.884, 9.484, 10.471], [3.98, 1.221, 6.065], [5.26, 0.381, 6.636], [0.76, 6.857, 7.709], [5.217, 0.581, 8.237], [10.128, 4.132, 6.147], [8.543, 2.496, 7.37], [6.962, 6.324, 8.189], [1.515, 7.2, 6.303], [6.756, 0.891, 6.231], [4.861, 9.972, 9.345], [1.628, 5.703, 11.563], [7.623, 2.732, 11.711], [9.225, 0.58, 10.696], [9.312, 0.175, 6.069], [2.42, 2.017, 11.533], [7.962, 5.878, 11.752], [5.549, 5.869, 12.3], [3.102, 7.544, 6.517], [1.379, 7.369, 15.198], [2.317, 7.032, 12.098], [2.796, 10.081, 12.654], [6.252, 9.363, 9.951], [9.835, 4.351, 12.743], [10.151, 1.346, 9.576], [1.685, 10.4, 10.177], [6.381, 5.712, 9.571], [6.52, 2.156, 14.631], [1.259, 4.335, 6.107], [4.125, 8.691, 8.652], [1.645, 5.607, 9.962], [7.865, 5.227, 7.324], [2.407, 1.551, 6.384], [6.249, 8.497, 14.009], [7.632, 9.113, 14.523], [0.943, 5.465, 8.53], [9.067, 4.085, 7.402], [7.736, 9.159, 9.344], [7.338, 2.405, 13.262], [0.387, 9.993, 7.933], [9.758, 0.295, 13.56], [2.948, 10.093, 15.759], [1.448, 0.438, 5.688], [7.819, 1.371, 10.863], [9.032, 4.676, 14.121], [7.754, 7.709, 8.622], [9.058, 3.462, 11.647], [8.077, 10.421, 8.388], [6.582, 5.334, 11.138], [2.097, 2.988, 12.802], [0.643, 8.482, 5.75], [5.111, 9.277, 6.312], [0.287, 9.986, 6.31], [4.492, 8.036, 7.195], [2.027, 2.975, 5.65], [0.948, 0.635, 8.934], [1.867, 4.512, 7.61], [0.564, 3.343, 13.152], [8.486, 9.588, 21.897], [0.806, 9.724, 19.401], [4.605, 9.581, 23.383], [0.666, 2.406, 19.338], [10.052, 0.759, 19.329], [6.217, 7.952, 17.726], [8.695, 7.818, 14.507], [2.192, 2.918, 18.136], [0.398, 9.74, 14.134], [5.027, 7.818, 19.347], [0.651, 0.826, 22.994], [2.293, 9.478, 17.752], [7.371, 0.839, 21.614], [9.091, 6.079, 19.644], [5.998, 9.637, 19.624], [5.903, 0.834, 23.008], [9.937, 4.208, 19.258], [3.243, 6.072, 21.903], [3.506, 9.321, 19.476], [1.796, 9.574, 23.422], [3.565, 6.166, 19.727], [4.605, 6.076, 23.385], [3.657, 4.368, 17.639], [1.798, 6.071, 23.422], [6.184, 4.208, 17.664], [7.05, 6.088, 23.436], [1.8, 2.573, 23.421], [8.641, 2.608, 19.768], [4.655, 4.332, 21.42], [0.653, 7.825, 22.998], [4.651, 0.829, 21.422], [0.652, 4.324, 22.997], [5.021, 4.635, 15.998], [6.512, 5.86, 15.698], [4.608, 2.584, 23.377], [8.278, 10.192, 13.497], [7.388, 2.459, 17.983], [10.079, 7.975, 19.307], [0.611, 10.211, 16.856], [4.768, 0.835, 19.257], [5.959, 2.544, 19.508], [1.444, 0.967, 15.333], [9.898, 0.838, 21.41], [3.48, 2.74, 19.802], [9.903, 7.833, 21.415], [4.656, 7.824, 21.425], [9.856, 9.588, 23.368], [5.902, 4.334, 23.01], [8.488, 6.088, 21.903], [3.378, 7.58, 17.014], [7.373, 7.836, 21.617], [7.051, 2.585, 23.43], [7.048, 9.585, 23.427], [1.049, 7.651, 18.005], [4.927, 4.361, 19.344], [6.091, 0.794, 17.705], [2.124, 0.824, 21.606], [9.857, 6.082, 23.376], [8.715, 9.534, 19.743], [8.486, 2.588, 21.899], [3.241, 9.575, 21.904], [3.072, 0.958, 18.049], [7.372, 9.649, 17.981], [8.874, 4.087, 17.55], [9.9, 4.336, 21.414], [2.129, 7.823, 21.613], [7.373, 4.341, 21.619], [2.125, 4.324, 21.608], [6.135, 6.042, 19.477], [9.859, 2.584, 23.37], [5.904, 7.831, 23.012], [3.241, 2.576, 21.899], [4.44, 9.877, 14.148], [1.16, 4.725, 18.486], [2.594, 2.153, 14.094], [3.842, 6.159, 13.043], [7.388, 6.323, 13.73], [7.866, 9.65, 16.017], [5.87, 0.722, 14.66], [7.46, 6.123, 17.722], [8.692, 0.855, 17.898], [8.884, 7.918, 17.69], [9.378, 3.211, 15.51], [1.768, 8.477, 13.291], [3.489, 5.646, 15.134], [10.188, 8.426, 15.965], [3.625, 7.899, 14.189], [10.004, 1.47, 14.645], [1.138, 2.536, 16.5], [2.376, 6.16, 18.161]]}, "run_times": ["melt and quench of 2 cells with the learned potential PET-MAD, 64 runs (162 atoms): 2,270 to 4,951 s each on 4 vCPUs (AMD EPYC, Intel Xeon).", "r²SCAN relaxation, 128 runs (162 atoms): 87 to 965 s each on 16 vCPUs (AMD EPYC, Intel Xeon).", "HSE06 single point, 4 runs (162 atoms): 624 to 1,263 s each on 16 vCPUs (AMD EPYC, Intel Xeon)."]}